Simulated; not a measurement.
{"formula": "Ba3Au3In8", "space_group": "Immm", "property": "electric field gradients and quadrupole couplings", "method": {"name": "r²SCAN", "program": "dft", "known_error": "These runs use's own PAW data, which differ from the ground state's."}, "notes": ["The gradients are for atoms at rest. Vzz is the tensor's principal value of largest size. A coupling is the size of eQVzz/h, for the isotope's tabulated quadrupole moment Q (Stone, IAEA, INDC(NDS)-0833, 2021). A site's number counts its element's sites in the structure's order.", "Spin–orbit coupling is left out, which can move the gradients at and beside Au and In. In our tests it moved some heavy elements' by next to nothing, and Bi's in Bi₂Se₃ by over half."], "caution": "Some of these results are doubtful; see the notes after them.", "structure": {"cell": {"a": 4.901, "b": 11.681, "c": 13.698}, "sites": [["Ba", "2a", 0, 0, 0], ["Ba", "4i", 0, 0, 0.3336], ["Au", "2d", 0.5, 0, 0.5], ["Au", "4h", 0, 0.2493, 0.5], ["In", "8l", 0, 0.2822, 0.1166], ["In", "8l", 0, 0.3677, 0.3243]], "relaxed_in": "r²SCAN", "starting_structure": "a calculated one from the Alexandria database"}, "values": {"sites": {"Ba1": {"Vzz_1e21_V_per_m2": 4.72, "asymmetry": 0.45, "isotope": "137Ba", "quadrupole_coupling_size_MHz": 26.9, "highest_NQR_line_MHz": 13.9}, "Ba2": {"Vzz_1e21_V_per_m2": -5.04, "asymmetry": 0.18, "isotope": "137Ba", "quadrupole_coupling_size_MHz": 28.8, "highest_NQR_line_MHz": 14.5}, "Au1": {"Vzz_1e21_V_per_m2": 26.7, "asymmetry": 0.35, "Vzz_axis": "along a", "isotope": "197Au", "quadrupole_coupling_size_MHz": 353, "highest_NQR_line_MHz": 180}, "Au2": {"Vzz_1e21_V_per_m2": 19.0, "asymmetry": 0.26, "Vzz_axis": "along b", "isotope": "197Au", "quadrupole_coupling_size_MHz": 252, "highest_NQR_line_MHz": 127}, "In1": {"Vzz_1e21_V_per_m2": 4.82, "asymmetry": 0.88, "isotope": "115In", "quadrupole_coupling_size_MHz": 89.9, "highest_NQR_line_MHz": 14.0}, "In2": {"Vzz_1e21_V_per_m2": 5.84, "asymmetry": 0.95, "isotope": "115In", "quadrupole_coupling_size_MHz": 109, "highest_NQR_line_MHz": 16.8}}}, "ground_state": {"method": "r²SCAN", "program": "dft", "energy_above_hull_meV_per_atom": 83, "magnetic_order": "none"}, "notes_on_the_results": {"notes": ["By Löwdin's projections in the DFT code, Au1's d orbitals hold 9.67 electrons, and dxy + dx²−y² − (dxz + dyz)/2 − dz² is −0.04, with z along the axis of Vzz; Au2's d orbitals hold 9.65 electrons, and dxy + dx²−y² − (dxz + dyz)/2 − dz² is −0.06, with z along the axis of Vzz. These counts move charge from anions to cations, so they compare only between sites with like neighbours, and to about 0.03 electron. A positive imbalance makes Vzz more positive, but uneven p orbitals, which aren't counted, often outweigh it.", "The gradient at Au1 and Au2 is less sure than the known error says. Those of linear gold(I) were 11 to 38% too small, and those of square-planar gold(III) up to 1.9 mm/s off, most of all where the measured one is near zero.", "At Ba1, Ba2, In1 and In2, a coarser mesh of k-points may change the gradient by up to a quarter, or by 0.04 × 10²¹ V/m² where it is small.", "Where the asymmetry is near 1, Vzz's sign and axis say little."]}, "run_times": {"this_property": ["r²SCAN single point with electric field gradients (14 atoms, 640 k-points): 3.2 min on 4 vCPUs (Intel Xeon).", "r²SCAN single point with electric field gradients on a coarser k-mesh as a check (14 atoms, 288 k-points): 39 s on 4 vCPUs (Intel Xeon).", "r²SCAN single point (14 atoms, 288 k-points): 29 s on 16 vCPUs (Intel Xeon).", "Together these used 23 vCPU-minutes."]}}